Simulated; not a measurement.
{"formula": "Y3CrB7", "space_group": "Cmcm", "property": "plasma frequency and Fermi velocity", "method": {"name": "r²SCAN", "program": "The DFT code and BoltzTraP2 26.3.1", "known_error": "In our tests on 28 metals, its plasma frequencies missed the measured ones by 13% in the median and were mostly too high, most of all in the magnets Fe and FeSn, at 1.7 and 2.6 times the measured."}, "notes": ["BoltzTraP2 interpolated the bands from 520 irreducible k-points. The sums over the Fermi surface are at 300 K, without spin–orbit coupling. The plasma frequency is Drude's, unscreened. All electrons are taken to have one mean free path λ, which isn't calculated. Correlations that make electrons heavier are left out.", "These are the figures of the magnetic order that is given, and can change much with that order.", "The remaining notes are on the crystal's structure and ground state.", "r²SCAN can give a metal moments that are too large, or that the real one lacks, and can choose the wrong order."], "structure": {"cell": {"a": 3.456, "b": 15.829, "c": 9.361}, "sites": [["Y", "4c", 0, 0.2424, 0.25], ["Y", "8f", 0, 0.1054, 0.5602], ["Cr", "4c", 0, 0.0535, 0.25], ["B", "4c", 0, 0.4595, 0.25], ["B", "8f", 0, 0.2732, 0.5329], ["B", "8f", 0, 0.3694, 0.6512], ["B", "8f", 0, 0.4788, 0.5966]], "relaxed_in": "r²SCAN", "starting_structure": "a calculated one from the Alexandria database"}, "values": {"plasma_frequency_eV": 1.95, "rms_fermi_velocity_1e5_m_per_s": 3.18, "resistivity_times_mean_free_path_1e-16_ohm_m2": 44.3, "lowest_plasma_frequency_eV": 0.78, "highest_plasma_frequency_eV": 3.04, "resistivity_times_mean_free_path_along_best_axis_1e-16_ohm_m2": 19.4, "resistivity_times_mean_free_path_along_worst_axis_1e-16_ohm_m2": 203}, "ground_state": {"method": "r²SCAN", "program": "dft", "energy_above_hull_meV_per_atom": 0, "magnetic_order": "antiferromagnetic"}, "notes_on_the_results": {"notes": ["The plasma frequency is 3.04 eV along a, 1.23 along c and 0.78 along b, with a root mean square of 1.95. On their own k-mesh, these sums have 0.17 states per eV and atom at the Fermi level.", "The resistivity times λ is 19.4 × 10⁻¹⁶ Ω m² along a, 89.1 along c and 203 along b, with a harmonic mean of 44.3."]}, "run_times": {"this_property": ["r²SCAN single point with band energies, 8 runs (44 atoms, 216 k-points, spin-polarised): from 66 s (bands at 84 k-points) to 3.1 min (bands at 320 k-points) on 16 vCPUs (AMD EPYC), summing to 17 min.", "BoltzTraP2, band interpolation and Boltzmann transport, 4 runs (44 atoms, 20 bands): from 3 s (200 irreducible k-points) to 6 s (520 irreducible k-points) on 4 vCPUs (AMD EPYC), summing to 17 s.", "Together these used 4.6 vCPU-hours."]}}